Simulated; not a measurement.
{"formula": "La2ZrPt3Ge4", "space_group": "P-4m2", "property": "Bader charges", "method": {"name": "r²SCAN, with Bader's analysis of the density", "program": "our DFT code", "known_error": "In our tests on over 100 crystals, our DFT code's and VASP's mean charges of an element differed by 0.01 e in the median, and by about 0.3 e at most, in perchlorates, where our DFT code's match a calculation with all the electrons."}, "notes": ["Sites are numbered by element in the order of the structure's list, and are given only where an element's atoms differ by 0.05 e or more.", "A Bader charge is not an oxidation state: in a salt it's usually smaller, and in an alloy it also counts how the atoms share the space.", "Our own script averages the atoms' charges, and gives any maximum of the density on a bond between two like atoms of a non-metal or metalloid to those atoms.", "Electrons between the atoms, as in an electride, count as an atom's unless the density has a maximum there.", "The values leave out spin–orbit coupling."], "structure": {"cell": {"a": 4.333, "c": 10.855}, "sites": [["La", "2g", 0, 0.5, 0.2664], ["Zr", "1a", 0, 0, 0], ["Pt", "1b", 0.5, 0.5, 0], ["Pt", "2g", 0, 0.5, 0.617], ["Ge", "1c", 0.5, 0.5, 0.5], ["Ge", "1d", 0, 0, 0.5], ["Ge", "2g", 0, 0.5, 0.8506]], "relaxed_in": "r²SCAN", "starting_structure": "a calculated one from the Alexandria database"}, "values": {"mean_charges_e": {"La": 1.62, "Zr": 1.5, "Pt": -1.32, "Ge": -0.19}, "charges_of_unlike_sites_e": {"Pt1": -1.36, "Pt2": -1.3, "Ge1": 0.31, "Ge2": 0.31, "Ge3": -0.69}, "mean_basin_volumes_Å3": {"La": 21.6, "Zr": 15.4, "Pt": 24.3, "Ge": 18.1}}, "ground_state": {"method": "r²SCAN", "program": "our DFT code", "energy_above_hull_meV_per_atom": 71, "magnetic_order": "none"}, "run_times": {"this_property": ["Our DFT code, r²SCAN single point with Bader charges (10 atoms, 432 k-points): 43 s on 4 vCPUs (AMD EPYC)."]}}